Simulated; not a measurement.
{"material": "Pbcn Mo₂C(111) on P6₃/mmc Sr(10-10)", "family": "joints between two conductors", "design": {"substrate": "Sr", "film": "Mo2C", "fit": 1}, "method": "One abrupt interface between two stoichiometric slabs in vacuum, at 0 K, with the film strained to the substrate. Indices are on the axes of each space group's standard setting. Each crystal was relaxed beforehand in r²SCAN+rVV10 in VASP. The learned potential PET-MAD ranked its faces and endings, and with D3 chose the arrangement, and but for magnetic metals and some other magnets set the film's thinning and inner displacements and each slab's far face, which DFT holds as they are. r²SCAN+rVV10 in our DFT code (PAW, 480 eV, dipole correction) relaxed up to 6 Å on each side of the interface, and the same atoms of each slab alone, for up to three pairs of endings. The values are those of the pair with the highest work of separation less the cost of its two cuts, which is the potential's less what the bare slabs gain in DFT.", "check_against_measurements": {"summary": "The works were compared with published values for 30 pairs. The 6 pairs of solid elements, whose values rest on estimated surface energies, were 0.27 J/m² off (root mean square), but the 24 of a metal on a carbide, nitride or boride, mostly measured as liquid drops and then raised by 28% (the median by which the solid metals' calculated surface energies exceed their liquids' measured surface tensions), were 1.3 J/m² too high on average, and their differences hardly beat predicting none (1.15 against 1.26 J/m²). The work functions of 41 faces, nearly all of elements, were 0.31 eV off, and 0.11 eV too low on average. Works between other compounds, and the distance, are unchecked. About a fifth of the library was added after this comparison: most of its magnets, ordered alloys and semimetals, every crystal of over 24 atoms, and those with Pr, Nd or a noble gas.", "properties": {"work of separation": {"bar": "missed, with an error in a change of 1.18 J/m², against a bar of 0.45 and 1.44 for predicting no change", "least_change_taken_as_resolved": "1.45 J/m²"}, "contact potential": {"bar": "missed, with an error in a change of 0.41 eV, against a bar of 0.30 and 0.82 for predicting no change", "least_change_taken_as_resolved": "0.45 eV"}}}, "warnings": ["Nothing tests how far the two crystals would react in time, or whether this interface could be grown. Other faces, endings or oxygen contents can give very different values."], "caution": "Some of these results are doubtful; see the notes after them.", "substrate": {"formula": "Sr", "space_group": "P6_3/mmc", "lattice_lengths_A": [4.275, 4.275, 7.102], "face": "(10-10)", "cells_in_the_ending": 1, "outer_planes_before_relaxing": "Sr, Sr at 1.2 Å", "bare_work_function_eV": 2.65}, "film": {"formula": "Mo2C", "space_group": "Pbcn", "lattice_lengths_A": [4.721, 6.046, 5.207], "face": "(111)", "cells_in_the_ending": 1, "outer_planes_before_relaxing": "Mo₂, MoC₂ at 0.6 Å, MoC₂ at 1.2 Å, Mo₂ at 1.6 Å", "on_the_relaxed_bare_face": "each element's outermost atom lies at a depth of 0.0 Å for C and 0.0 Å for Mo", "note": "The lattice lengths are the unstrained crystal's, and the bare levels the strained film's.", "bare_work_function_eV": 4.25}, "fit": "3 cells of Mo₂C(111) on 5 of Sr(10-10), with [01-1] along [1-21-3], in 151.8 Å² and 184 atoms; the film is strained by +4.2% and −1.1% in the plane and −1.3% along its normal", "values": {"work_of_separation_J_per_m2": 2.22, "shortest_distance_across_A": 2.57, "contact_potential_eV": 1.6}, "standard_errors": {}, "definitions": {"work_of_separation_J_per_m2": "The energy to part the interface into two relaxed slabs, with the film still strained.", "shortest_distance_across_A": "The shortest distance between an atom of the substrate and one of the film.", "contact_potential_eV": "The film's work function less the substrate's, on the bare faces that join."}, "search": ["the learned potential PET-MAD, with D3's dispersion, relaxed 30 placings of 3 pairs of endings, and has a work of separation of 2.14 J/m² for this one", "Sr ends, before relaxing and in one cell of its face, in Sr, Sr at 1.2 Å", "Mo₂C ends, before relaxing and in one cell of its face, in Mo₂, MoC₂ at 0.6 Å, MoC₂ at 1.2 Å, Mo₂ at 1.6 Å"], "other_endings": ["in the same DFT with Mo₂C ending in Mo₂, Mo₂ at 0.9 Å, MoC₂ at 1.3 Å, MoC₂ at 2.0 Å, which ranks 0.10 J/m² behind: contact potential +1.43 eV and work of separation 2.11 J/m², with a bare work function of 4.08 eV for Mo₂C and C–Sr nearest across (its joined cell's furthest atom, of Sr, moved 1.14 Å)", "in the same DFT with Mo₂C ending in Mo, Mo₂ at 0.6 Å, MoC₂ at 1.1 Å, MoC₂ at 1.7 Å (the cut goes through a plane of Mo₂, and leaves it partly filled, with Mo), which ranks 0.13 J/m² behind: contact potential +1.37 eV and work of separation 2.09 J/m², with a bare work function of 4.02 eV for Mo₂C and C–Sr nearest across (its joined cell's furthest atom, of Sr, moved 0.98 Å)"], "bonding": "shortest distance across 2.57 Å (C–Sr, the film's atom first); contacts within 1.17 times their covalent radii and 0.7 Å of both atoms' shortest: C–Sr 9.2 per nm² at 2.57–3.17 Å, Mo–Sr 7.9 per nm² at 3.13–3.50 Å", "structure": {"cell_A": [[4.275, 7.102, 0.0], [-17.102, 7.102, 0.0], [0.0, 0.0, 38.4]], "symbols": "Sr Sr Sr Sr Sr Sr Sr Sr Sr Sr Sr Sr Sr Sr Sr Sr Sr Sr Sr Sr Sr Sr Sr Sr Sr Sr Sr Sr Sr Sr Sr Sr Sr Sr Sr Sr Sr Sr Sr Sr Mo Mo Mo Mo C C Mo Mo C C Mo Mo Mo Mo Mo Mo C C Mo Mo C C Mo Mo Mo Mo Mo Mo C C Mo Mo C C Mo Mo Mo Mo Mo Mo C C Mo Mo C C Mo Mo Mo Mo Mo Mo C C Mo Mo C C Mo Mo Mo Mo Mo Mo C C Mo Mo C C Mo Mo Mo Mo Mo Mo C C Mo Mo C C Mo Mo Mo Mo Mo Mo C C Mo Mo C C Mo Mo Mo Mo Mo Mo C C Mo Mo C C Mo Mo Mo Mo Mo Mo C C Mo Mo C C Mo Mo Mo Mo Mo Mo C C Mo Mo C C Mo Mo Mo Mo Mo Mo C C Mo Mo C C Mo Mo", "substrate_atoms": 40, "positions_from_the_learned_potential_A": [[-10.69, 12.43, 6.83], [-12.82, 8.87, 8.02], [-12.82, 5.33, 10.47], [-10.69, 8.88, 11.71], [-10.69, 12.43, 14.18], [-12.86, 8.83, 15.32], [-8.43, 11.92, 17.92], [-10.08, 7.5, 18.88], [-10.69, 5.32, 6.83], [-8.55, 8.87, 8.02], [-8.55, 5.33, 10.47], [-6.41, 8.88, 11.71], [-10.69, 5.33, 14.18], [-8.61, 8.86, 15.15], [-4.72, 10.44, 19.05], [-6.71, 7.68, 18.48], [-6.41, 5.32, 6.83], [-4.27, 8.87, 8.02], [-4.27, 5.33, 10.47], [-2.14, 8.88, 11.71], [-6.41, 5.33, 14.18], [-4.23, 8.84, 15.25], [-4.86, 4.74, 17.93], [-1.93, 7.59, 18.83], [2.14, 5.32, 6.83], [0.0, 1.77, 8.02], [-12.82, 12.43, 10.47], [-14.96, 8.88, 11.71], [2.14, 5.33, 14.18], [-0.02, 1.86, 15.32], [-12.2, 10.35, 19.07], [-15.46, 7.55, 18.74], [-2.14, 5.32, 6.83], [0.0, 8.87, 8.02], [0.0, 5.33, 10.47], [-2.14, 1.78, 11.71], [-2.14, 5.33, 14.18], [0.07, 8.78, 15.28], [-1.8, 2.73, 19.2], [1.81, 5.72, 18.15], [-4.71, 2.66, 31.57], [-2.57, 1.38, 31.26], [-2.37, 8.04, 30.81], [-0.34, 6.0, 30.52], [-3.78, 9.54, 30.65], [-2.4, 5.9, 30.68], [2.7, 5.79, 30.17], [-2.32, 3.89, 30.0], [1.23, 7.22, 29.78], [-4.48, 3.71, 29.86], [-6.63, 3.63, 29.61], [-0.2, 8.69, 29.25], [-1.5, 1.26, 28.78], [-2.22, 6.53, 28.52], [0.69, 6.18, 28.01], [-4.31, 4.26, 27.8], [-0.72, 7.65, 27.48], [-6.42, 4.08, 27.57], [-8.54, 3.92, 27.38], [-2.1, 9.15, 26.97], [-2.78, 5.42, 26.81], [-1.35, 1.87, 26.79], [-3.45, 1.74, 26.57], [2.93, 6.87, 26.31], [-1.27, 6.54, 25.82], [-6.23, 4.69, 25.56], [-3.32, 4.36, 25.07], [-4.05, 9.49, 24.79], [2.4, 5.83, 24.58], [-3.31, 2.3, 24.55], [-1.14, 9.21, 24.4], [1.04, 7.34, 24.03], [-6.78, 3.58, 23.83], [-1.08, 7.14, 23.83], [3.92, 7.02, 23.61], [-8.18, 5.04, 23.39], [-5.28, 4.79, 22.84], [-3.06, 2.86, 22.53], [-2.99, 9.64, 22.05], [-0.95, 7.57, 21.84], [-8.68, 4.0, 21.56], [-3.04, 7.58, 21.49], [1.92, 7.37, 21.47], [-3.04, 5.47, 21.23], [-3.74, 1.68, 20.82], [-5.07, 5.39, 20.65], [-7.18, 5.3, 20.83], [-5.05, 3.23, 20.69], [-7.56, 9.76, 31.57], [-5.42, 8.48, 31.26], [-9.49, 8.04, 30.81], [-7.46, 6.0, 30.52], [-10.91, 9.54, 30.65], [-9.52, 5.9, 30.68], [-4.42, 5.79, 30.17], [-5.17, 10.99, 30.0], [-5.9, 7.22, 29.78], [-7.33, 10.81, 29.86], [-9.48, 10.73, 29.61], [-7.33, 8.69, 29.25], [-4.35, 8.37, 28.78], [-9.34, 6.53, 28.52], [-6.44, 6.18, 28.01], [-7.16, 11.36, 27.8], [-7.84, 7.65, 27.48], [-9.27, 11.18, 27.57], [-11.39, 11.02, 27.38], [-9.23, 9.15, 26.97], [-9.91, 5.42, 26.81], [-4.2, 8.97, 26.79], [-6.3, 8.84, 26.57], [-4.2, 6.87, 26.31], [-8.39, 6.54, 25.82], [-9.09, 11.78, 25.56], [-10.45, 4.36, 25.07], [-11.18, 9.49, 24.78], [-4.73, 5.84, 24.57], [-6.16, 9.4, 24.54], [-8.26, 9.21, 24.38], [-6.1, 7.34, 24.0], [-9.65, 10.66, 23.83], [-8.21, 7.16, 23.8], [-3.2, 7.02, 23.61], [-11.07, 12.13, 23.38], [-8.15, 11.85, 22.86], [-5.9, 9.96, 22.52], [-10.14, 9.63, 22.04], [-8.08, 7.57, 21.77], [-11.56, 11.09, 21.53], [-10.22, 7.58, 21.53], [-5.13, 7.39, 21.42], [-10.18, 5.45, 21.3], [-6.51, 8.82, 20.82], [-12.19, 5.36, 20.68], [-10.02, 12.36, 20.87], [-7.9, 10.3, 20.66], [-14.68, 9.76, 31.57], [-12.54, 8.48, 31.26], [0.49, 0.94, 30.81], [-10.31, 13.1, 30.52], [-0.93, 2.43, 30.65], [-12.37, 13.0, 30.68], [-11.55, 5.79, 30.17], [-12.29, 10.99, 30.0], [-13.02, 7.22, 29.78], [-14.46, 10.81, 29.86], [0.49, 3.63, 29.61], [-14.45, 8.69, 29.25], [-11.47, 8.37, 28.78], [-12.19, 13.63, 28.52], [-13.56, 6.18, 28.01], [-14.28, 11.36, 27.8], [-14.97, 7.65, 27.48], [0.7, 4.08, 27.57], [-1.41, 3.92, 27.38], [0.75, 2.05, 26.97], [-12.76, 12.52, 26.81], [-11.33, 8.97, 26.79], [-13.42, 8.84, 26.57], [-11.33, 6.87, 26.31], [-15.52, 6.54, 25.82], [0.89, 4.69, 25.57], [-13.29, 11.46, 25.07], [-1.2, 2.39, 24.79], [-11.86, 5.83, 24.57], [-13.28, 9.39, 24.54], [-15.39, 9.21, 24.4], [-13.21, 7.33, 24.0], [0.33, 3.57, 23.86], [-15.33, 7.14, 23.82], [-10.33, 7.01, 23.6], [-1.07, 5.02, 23.38], [1.86, 4.75, 22.88], [-13.06, 9.96, 22.5], [-0.13, 2.54, 22.07], [-15.23, 7.58, 21.84], [-1.58, 3.97, 21.54], [-0.24, 0.51, 21.45], [-12.35, 7.37, 21.41], [-13.02, 12.62, 21.27], [-13.74, 8.79, 20.79], [2.04, 5.39, 20.76], [-0.07, 5.27, 20.88], [-15.08, 10.35, 20.68]], "relaxed_positions_A": [[-10.69, 12.43, 6.83], [-12.82, 8.87, 8.02], [-12.82, 5.33, 10.47], [-10.69, 8.88, 11.71], [-10.69, 12.43, 14.18], [-12.85, 8.82, 15.36], [-8.5, 11.94, 17.96], [-10.14, 7.43, 18.9], [-10.69, 5.32, 6.83], [-8.55, 8.87, 8.02], [-8.55, 5.33, 10.47], [-6.41, 8.88, 11.71], [-10.69, 5.33, 14.18], [-8.61, 8.9, 15.17], [-4.69, 10.34, 19.08], [-6.83, 7.67, 18.5], [-6.41, 5.32, 6.83], [-4.27, 8.87, 8.02], [-4.27, 5.33, 10.47], [-2.14, 8.88, 11.71], [-6.41, 5.33, 14.18], [-4.26, 8.82, 15.29], [-4.67, 4.96, 18.04], [-1.77, 7.71, 18.88], [2.14, 5.32, 6.83], [0.0, 1.77, 8.02], [-12.82, 12.43, 10.47], [-14.96, 8.88, 11.71], [2.14, 5.33, 14.18], [-0.03, 1.84, 15.31], [-12.2, 10.27, 19.1], [-15.48, 7.65, 18.78], [-2.14, 5.32, 6.83], [0.0, 8.87, 8.02], [0.0, 5.33, 10.47], [-2.14, 1.78, 11.71], [-2.14, 5.33, 14.18], [0.06, 8.84, 15.3], [-1.84, 2.71, 19.18], [1.78, 5.53, 18.15], [-4.67, 2.56, 31.61], [-2.53, 1.28, 31.3], [-2.33, 7.94, 30.85], [-0.3, 5.9, 30.57], [-3.75, 9.44, 30.69], [-2.37, 5.8, 30.73], [2.74, 5.69, 30.21], [-2.28, 3.79, 30.05], [1.26, 7.12, 29.82], [-4.45, 3.61, 29.91], [-6.6, 3.53, 29.65], [-0.17, 8.6, 29.29], [-1.47, 1.17, 28.82], [-2.19, 6.43, 28.56], [0.72, 6.09, 28.05], [-4.28, 4.16, 27.84], [-0.69, 7.55, 27.52], [-6.39, 3.98, 27.61], [-8.51, 3.82, 27.42], [-2.07, 9.06, 27.01], [-2.75, 5.32, 26.85], [-1.32, 1.77, 26.83], [-3.42, 1.64, 26.61], [2.96, 6.77, 26.35], [-1.24, 6.44, 25.86], [-6.2, 4.62, 25.59], [-3.3, 4.28, 25.1], [-4.03, 9.41, 24.79], [2.43, 5.77, 24.62], [-3.28, 2.2, 24.59], [-1.12, 9.17, 24.44], [1.04, 7.25, 24.05], [-6.77, 3.51, 23.85], [-1.09, 7.1, 23.88], [3.93, 6.99, 23.64], [-8.16, 4.97, 23.39], [-5.2, 4.7, 22.86], [-3.05, 2.85, 22.58], [-2.97, 9.63, 22.04], [-0.92, 7.58, 21.89], [-8.68, 3.97, 21.53], [-3.02, 7.56, 21.52], [1.92, 7.35, 21.48], [-3.04, 5.46, 21.24], [-3.75, 1.66, 20.8], [-5.09, 5.38, 20.7], [-7.18, 5.31, 20.9], [-5.09, 3.2, 20.72], [-7.53, 9.66, 31.61], [-5.38, 8.38, 31.3], [-9.46, 7.94, 30.85], [-7.43, 5.9, 30.57], [-10.88, 9.44, 30.69], [-9.49, 5.8, 30.73], [-4.39, 5.69, 30.21], [-5.13, 10.89, 30.05], [-5.87, 7.12, 29.82], [-7.3, 10.72, 29.91], [-9.45, 10.64, 29.65], [-7.3, 8.6, 29.29], [-4.32, 8.27, 28.82], [-9.31, 6.43, 28.56], [-6.4, 6.09, 28.05], [-7.13, 11.26, 27.84], [-7.81, 7.55, 27.52], [-9.24, 11.08, 27.61], [-11.36, 10.92, 27.42], [-9.2, 9.06, 27.01], [-9.88, 5.32, 26.85], [-4.17, 8.87, 26.83], [-6.27, 8.74, 26.61], [-4.17, 6.77, 26.35], [-8.36, 6.44, 25.86], [-9.07, 11.71, 25.59], [-10.41, 4.29, 25.1], [-11.15, 9.42, 24.8], [-4.69, 5.77, 24.61], [-6.14, 9.3, 24.58], [-8.25, 9.17, 24.43], [-6.1, 7.25, 24.03], [-9.64, 10.59, 23.83], [-8.22, 7.11, 23.84], [-3.19, 7.0, 23.63], [-11.04, 12.06, 23.39], [-8.08, 11.78, 22.87], [-5.89, 9.95, 22.57], [-10.13, 9.62, 22.01], [-8.07, 7.58, 21.81], [-11.58, 11.07, 21.51], [-10.21, 7.55, 21.57], [-5.12, 7.39, 21.43], [-10.19, 5.42, 21.3], [-6.5, 8.82, 20.8], [-12.21, 5.33, 20.68], [-10.03, 12.35, 20.93], [-7.93, 10.26, 20.69], [-14.65, 9.66, 31.61], [-12.51, 8.38, 31.3], [0.52, 0.84, 30.85], [-10.28, 13.0, 30.57], [-0.9, 2.34, 30.69], [-12.34, 12.91, 30.73], [-11.52, 5.69, 30.21], [-12.26, 10.89, 30.05], [-12.99, 7.12, 29.82], [-14.42, 10.72, 29.91], [0.52, 3.53, 29.65], [-14.42, 8.6, 29.29], [-11.44, 8.27, 28.82], [-12.16, 13.53, 28.56], [-13.53, 6.09, 28.05], [-14.25, 11.26, 27.84], [-14.94, 7.55, 27.52], [0.74, 3.98, 27.61], [-1.38, 3.82, 27.42], [0.78, 1.95, 27.01], [-12.73, 12.42, 26.85], [-11.29, 8.87, 26.83], [-13.39, 8.74, 26.61], [-11.29, 6.77, 26.35], [-15.49, 6.44, 25.86], [0.92, 4.62, 25.6], [-13.27, 11.38, 25.11], [-1.18, 2.31, 24.8], [-11.83, 5.76, 24.61], [-13.26, 9.29, 24.58], [-15.37, 9.17, 24.45], [-13.22, 7.24, 24.02], [0.34, 3.51, 23.87], [-15.34, 7.1, 23.87], [-10.31, 6.99, 23.62], [-1.06, 4.96, 23.39], [1.92, 4.68, 22.88], [-13.03, 9.94, 22.57], [-0.14, 2.52, 22.07], [-15.21, 7.59, 21.89], [-1.6, 3.94, 21.5], [-0.22, 0.49, 21.49], [-12.36, 7.36, 21.43], [-13.02, 12.61, 21.26], [-13.75, 8.79, 20.8], [2.03, 5.36, 20.76], [-0.07, 5.26, 20.95], [-15.12, 10.3, 20.73]], "largest_force_eV_per_A": 0.039}, "notes_on_the_results": {"warnings": ["The joined cell has rearranged, moving an atom of Sr in Sr by 3.5 Å, and another search could end elsewhere."]}, "run_times": ["structure search with the learned potential PET-MAD and D3 (184 atoms): 309 s on 16 vCPUs (AMD EPYC).", "r²SCAN+rVV10 relaxation of a slab in our DFT code, 6 runs (144 to 184 atoms): 197 to 1,785 s each on 16 vCPUs (AMD EPYC, Intel Xeon).", "r²SCAN+rVV10 single point of a slab in our DFT code, 3 runs (184 atoms): 180 to 212 s each on 60 vCPUs (AMD EPYC, Intel Xeon).", "r²SCAN+rVV10 relaxation of a slab in our DFT code (40 atoms): 67 s on 16 vCPUs (AMD EPYC).", "r²SCAN+rVV10 single point of a slab in our DFT code (40 atoms): 96 s on 16 vCPUs (AMD EPYC).", "r²SCAN+rVV10 single point of a slab in our DFT code, 3 runs (144 atoms): 126 to 184 s each on 16 vCPUs (AMD EPYC, Intel Xeon)."]}